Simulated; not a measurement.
{"series": "H beside Al on the Ga site of amorphous InGaZnO₄ in a stack of amorphous SiO₂ on amorphous InGaZnO₄ (model 2), by its depth at interface 1, amorphous InGaZnO₄ under amorphous SiO₂", "what_changes": "its depth, and with it the local bonds and strain, which differ from site to site", "about": "These values are gathered from the members' own records, and the series may have further members that aren't given here. A pair of members is compared in the methods that have both. The methods disagree on it if two put it in opposite orders, each by more than any stated margin, and it's otherwise too close to tell if one is within that margin. Signs are counted likewise. A percentage is null where the mean size is within the margin. Agreement between methods doesn't show that they're right.", "quantities": [{"quantity": "the binding energy against the free atoms or radicals, in eV, with the Fermi level at mid-gap in amorphous InGaZnO₄", "methods_and_checks": ["Plane-wave PAW DFT, with waves that fade out about a cutoff of 510 eV and end at 561, the one k-point (¼, ¼, ¼) and 0.01 eV of Gaussian smearing. The meta-GGA r²SCAN and the screened hybrid HSE06 each relaxed all the atoms, at a fixed lattice. The learned potential PET-MAD proposed the forms. Each defect is in its lowest held charge, and a group such as OH is whole unless a note says otherwise. A layer's band edges are calculated apart, in the same functional on a k-mesh, and lined up by the potential at its inner atoms. They are the bulk material's, and lack a thin layer's confinement, though a monolayer's are those of the lone sheet. A crystal's have r²SCAN's shift from spin–orbit coupling, which nothing else has, and a glass's lie in the tails of its bands. Against 10 measured activation energies of H₂'s reaction with dangling bonds and of the H's loss, with zero-point terms, HSE06 was 0.35 eV off on average (16% of their size). That missed our marks, but beat predicting no change between like cases. The others' mean misses were: HISS 0.36 eV (17%), r²SCAN 0.39 eV (18%). At the Si and Ge of a channel, its barriers counted from H₂ in the gas were on average 0.33 eV too low (21%), and its energies to free an H atom 0.48 eV too high (18%). Some of the measured barriers count from H₂ dissolved in the oxide, which could move that first error by 0.1 eV (6%) either way. Those are all in Si, SiGe, SiC or SiO₂, and no other material's, passivant's or step's energy was checked. r²SCAN's anharmonic X–H stretches were on average 2.6% from 12 measured ones, some of them on free surfaces. That failed our check, as it did no better between like cases than predicting no change. Against 10 measured levels of dangling bonds at Si and SiC under SiO₂, HSE06 was 0.58 eV off on average (28% of the gap). That failed our check, as it did no better between like cases than predicting no change. On Si its +1/0 levels were on average 0.31 eV too low (28%), and its 0/−1 levels 0.13 eV too high (12%). On SiC those of a C adatom over a second-layer C, which may not be the measured centre, were 2.01 eV too high (62%). Against 46 measured levels of main-group defects in bulk crystals, placed in the middle of such stacks' channels, HSE06 gave a value for 43, and was 0.13 eV off on average (7% of the gap). That missed our marks, but beat predicting no change between like cases. Against 24 measured levels of transition metals placed likewise, HSE06 was 0.18 eV off on average (13% of the gap). That passed our check. Against 9 measured levels in insulators, which are less surely assigned, HSE06 gave a value for 7, and was 0.54 eV off on average (8% of the insulator's calculated gap), mostly too low. That missed our marks, but beat predicting no change between like cases. Against 36 measured valence offsets at insulators, HSE06 was 0.73 eV off on average (36% of their size), mostly too low. That missed our marks, but beat predicting no change between like cases. HSE06's isotropic hyperfine couplings were a median of 22% from 9 measured ones. That missed our marks, but beat predicting no change between like cases. For amorphous SiO₂ on amorphous InGaZnO₄ (model 2), the HSE06 barrier for holes from amorphous InGaZnO₄ into amorphous SiO₂, as a mean over its interfaces, is 0.48 eV (30%) under one laboratory's measurement."], "members": [{"member": "at a depth of 2.3 Å (Ga6, which was bonded to four O)", "note": "At mid-gap HSE06 has the charge 0 when bare, and +1 with the passivant.", "HSE06": 4.08, "HISS": 4.15, "r²SCAN": 3.83}, {"member": "at a depth of 4.1 Å (Ga19, which was bonded to four O)", "note": "At mid-gap HSE06 has the charge 0 when bare, and +1 with the passivant.", "HSE06": 4.08, "HISS": 4.15, "r²SCAN": 3.8}, {"member": "at a depth of 6.4 Å (Ga1, which was bonded to four O)", "note": "At mid-gap HSE06 has the charge 0 when bare, and +1 with the passivant.", "HSE06": 4.53, "HISS": 4.68, "r²SCAN": 4.21}], "agreement": {"margin": 0.05, "all methods": {"on_each_member's_sign": {"agree": 3, "disagree": 0}, "on_each_pair's_order": {"agree": 2, "disagree": 0, "too_close_to_tell": 1}}, "HISS against HSE06": {"on_each_member's_sign": {"agree": 3, "disagree": 0}, "on_each_pair's_order": {"agree": 2, "disagree": 0, "too_close_to_tell": 1}, "mean_difference": 0.0967, "mean_absolute_difference_as_percent_of_the_mean_size": 2.3, "mean_absolute_difference_in_changes_between_members_as_percent_of_their_mean_size": 17.8}, "r²SCAN against HSE06": {"on_each_member's_sign": {"agree": 3, "disagree": 0}, "on_each_pair's_order": {"agree": 2, "disagree": 0, "too_close_to_tell": 1}, "mean_difference": -0.283, "mean_absolute_difference_as_percent_of_the_mean_size": 6.7, "mean_absolute_difference_in_changes_between_members_as_percent_of_their_mean_size": 15.6}}}, {"quantity": "the energy that passivation takes up, in eV, with atoms exchanged with their elements and the Fermi level at mid-gap in amorphous InGaZnO₄", "methods_and_checks": ["Plane-wave PAW DFT, with waves that fade out about a cutoff of 510 eV and end at 561, the one k-point (¼, ¼, ¼) and 0.01 eV of Gaussian smearing. The meta-GGA r²SCAN and the screened hybrid HSE06 each relaxed all the atoms, at a fixed lattice. The learned potential PET-MAD proposed the forms. Each defect is in its lowest held charge, and a group such as OH is whole unless a note says otherwise. A layer's band edges are calculated apart, in the same functional on a k-mesh, and lined up by the potential at its inner atoms. They are the bulk material's, and lack a thin layer's confinement, though a monolayer's are those of the lone sheet. A crystal's have r²SCAN's shift from spin–orbit coupling, which nothing else has, and a glass's lie in the tails of its bands. Against 10 measured activation energies of H₂'s reaction with dangling bonds and of the H's loss, with zero-point terms, HSE06 was 0.35 eV off on average (16% of their size). That missed our marks, but beat predicting no change between like cases. The others' mean misses were: HISS 0.36 eV (17%), r²SCAN 0.39 eV (18%). At the Si and Ge of a channel, its barriers counted from H₂ in the gas were on average 0.33 eV too low (21%), and its energies to free an H atom 0.48 eV too high (18%). Some of the measured barriers count from H₂ dissolved in the oxide, which could move that first error by 0.1 eV (6%) either way. Those are all in Si, SiGe, SiC or SiO₂, and no other material's, passivant's or step's energy was checked. r²SCAN's anharmonic X–H stretches were on average 2.6% from 12 measured ones, some of them on free surfaces. That failed our check, as it did no better between like cases than predicting no change. Against 10 measured levels of dangling bonds at Si and SiC under SiO₂, HSE06 was 0.58 eV off on average (28% of the gap). That failed our check, as it did no better between like cases than predicting no change. On Si its +1/0 levels were on average 0.31 eV too low (28%), and its 0/−1 levels 0.13 eV too high (12%). On SiC those of a C adatom over a second-layer C, which may not be the measured centre, were 2.01 eV too high (62%). Against 46 measured levels of main-group defects in bulk crystals, placed in the middle of such stacks' channels, HSE06 gave a value for 43, and was 0.13 eV off on average (7% of the gap). That missed our marks, but beat predicting no change between like cases. Against 24 measured levels of transition metals placed likewise, HSE06 was 0.18 eV off on average (13% of the gap). That passed our check. Against 9 measured levels in insulators, which are less surely assigned, HSE06 gave a value for 7, and was 0.54 eV off on average (8% of the insulator's calculated gap), mostly too low. That missed our marks, but beat predicting no change between like cases. Against 36 measured valence offsets at insulators, HSE06 was 0.73 eV off on average (36% of their size), mostly too low. That missed our marks, but beat predicting no change between like cases. HSE06's isotropic hyperfine couplings were a median of 22% from 9 measured ones. That missed our marks, but beat predicting no change between like cases. For amorphous SiO₂ on amorphous InGaZnO₄ (model 2), the HSE06 barrier for holes from amorphous InGaZnO₄ into amorphous SiO₂, as a mean over its interfaces, is 0.48 eV (30%) under one laboratory's measurement."], "members": [{"member": "at a depth of 2.3 Å (Ga6, which was bonded to four O)", "note": "At mid-gap HSE06 has the charge 0 when bare, and +1 with the passivant.", "HSE06": -1.82, "HISS": -1.89, "r²SCAN": -1.49}, {"member": "at a depth of 4.1 Å (Ga19, which was bonded to four O)", "note": "At mid-gap HSE06 has the charge 0 when bare, and +1 with the passivant.", "HSE06": -1.81, "HISS": -1.88, "r²SCAN": -1.46}, {"member": "at a depth of 6.4 Å (Ga1, which was bonded to four O)", "note": "At mid-gap HSE06 has the charge 0 when bare, and +1 with the passivant.", "HSE06": -2.27, "HISS": -2.42, "r²SCAN": -1.87}], "agreement": {"margin": 0.05, "all methods": {"on_each_member's_sign": {"agree": 3, "disagree": 0}, "on_each_pair's_order": {"agree": 2, "disagree": 0, "too_close_to_tell": 1}}, "HISS against HSE06": {"on_each_member's_sign": {"agree": 3, "disagree": 0}, "on_each_pair's_order": {"agree": 2, "disagree": 0, "too_close_to_tell": 1}, "mean_difference": -0.0967, "mean_absolute_difference_as_percent_of_the_mean_size": 4.9, "mean_absolute_difference_in_changes_between_members_as_percent_of_their_mean_size": 17.4}, "r²SCAN against HSE06": {"on_each_member's_sign": {"agree": 3, "disagree": 0}, "on_each_pair's_order": {"agree": 2, "disagree": 0, "too_close_to_tell": 1}, "mean_difference": 0.36, "mean_absolute_difference_as_percent_of_the_mean_size": 18.3, "mean_absolute_difference_in_changes_between_members_as_percent_of_their_mean_size": 15.2}}}]}